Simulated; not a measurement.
{"formula": "Mg7Ga2", "space_group": "P-31m", "property": "electric field gradients and quadrupole couplings", "method": {"name": "r²SCAN", "program": "dft", "known_error": "In our tests on 74 crystals, 83 quadrupole couplings of various elements lay typically 10% from the measured ones, and within 25% four times in five, though small ones can be far off."}, "notes": ["The gradients are for atoms at rest. Vzz is the tensor's principal value of largest size. A coupling is the size of eQVzz/h, for the isotope's tabulated quadrupole moment Q (Stone, IAEA, INDC(NDS)-0833, 2021). A site's number counts its element's sites in the structure's order."], "caution": "Some of these results are doubtful; see the notes after them.", "values": {"sites": {"Mg1": {"Vzz_1e21_V_per_m2": -0.7, "asymmetry": 0.0, "isotope": "25Mg", "quadrupole_coupling_size_MHz": 3.37, "highest_NQR_line_MHz": 1.01}, "Mg2": {"Vzz_1e21_V_per_m2": -0.19, "asymmetry": 0.73, "isotope": "25Mg", "quadrupole_coupling_size_MHz": 0.91, "highest_NQR_line_MHz": 0.252}, "Ga": {"Vzz_1e21_V_per_m2": -5.28, "asymmetry": 0.0, "Vzz_axis": "along c", "isotope": "69Ga", "quadrupole_coupling_size_MHz": 21.9, "highest_NQR_line_MHz": 10.9}}}, "structure": {"cell": {"a": 5.452, "c": 7.316}, "sites": [["Mg", "1a", 0, 0, 0], ["Mg", "6k", 0.3406, 0, 0.3231], ["Ga", "2c", "1/3", "2/3", 0]], "relaxed_in": "r²SCAN", "starting_structure": "a calculated one from the Alexandria database"}, "ground_state": {"method": "r²SCAN", "program": "dft", "energy_above_hull_meV_per_atom": 86, "magnetic_order": "none"}, "notes_on_the_results": {"notes": ["By Löwdin's projections, Ga's p orbital along the axis of Vzz holds 1.25 electrons, and the two across it 0.90 each on average. These counts move charge from anions to cations, so they compare only between sites with like neighbours, and to about 0.03 electron. In our tests such counts followed large changes of a gradient, but not always those of about 10%.", "At Mg1 and Mg2, a coarser mesh of k-points may change the gradient by up to a quarter, or by 0.04 × 10²¹ V/m² where it is small."]}, "run_times": {"this_property": ["r²SCAN single point with electric field gradients, 2 runs (9 atoms): 9 s (1,029 k-points) and 11 s (2,187 k-points) on 16 vCPUs (AMD EPYC).", "r²SCAN single point (9 atoms, 567 k-points): 16 s on 4 vCPUs (Intel Xeon).", "Together these used 6.4 vCPU-minutes."]}}